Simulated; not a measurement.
{"formula": "Ho2NiB4O10", "space_group": "P2_1/c", "property": "magnetic ordering temperature, exchange couplings and magnons", "method": {"name": "r²SCAN+U (U = 2.4 eV on Ni) fit to collinear orders' energies, with a classical Monte Carlo", "program": "Our DFT code and UppASD 6.0.2", "known_error": "On oxides and fluorides with a U it was mostly too low, and came within a quarter of the measured ordering temperature for 7 of 9 in our first test but only 1 of 11 in a second, where it gave 0.1 to 2 times the measured one, and it was far too high for a ferromagnetic iodide."}, "notes": ["These values belong to the calculated collinear order, which may well not be the real one, and another order would have others.", "The couplings are from the energies of collinear orders, with the relaxed crystal held. 13 runs were made, in cells of up to 68 atoms. The k-meshes have 16 to 36 points.", "The model leaves out anisotropy, which can hold a collinear order against a small gain.", "The Curie–Weiss temperature is much rougher than an ordering temperature, and can have the wrong sign where couplings compete.", "A coupling's neighbours are the number of such pairs that an atom of its first site has, on average.", "With the same couplings, quantum spins S would have mean-field and Curie–Weiss temperatures (S + 1)/S times as large as these classical ones.", "With a U the couplings and magnons may still be too strong. Classical spins order too low, which can hide that in the temperature.", "The remaining notes are on the crystal's structure and ground state.", "Ho is calculated as trivalent, with its 4f electrons held in the core, so their moment and levels are left out. Its PAW file is pslibrary's, regenerated with an added f projector that was set by agreement with VASP.", "In our tests on oxides of divalent Mn or Ni, the gap in r²SCAN with a U was mostly too narrow, by up to 1.8 eV.", "r²SCAN+U can choose the wrong magnetic order, or give one to a crystal that really has none."], "caution": "Some of these results are doubtful; see the notes after them.", "structure": {"cell": {"a": 4.499, "b": 7.205, "c": 9.343, "beta": 91.28}, "sites": [["Ho", "4e", 0.0039, 0.1014, 0.6654], ["Ni", "2a", 0, 0, 0], ["B", "4e", 0.4633, 0.0961, 0.161], ["B", "4e", 0.472, 0.7349, 0.0849], ["O", "4e", 0.2231, 0.5965, 0.3334], ["O", "4e", 0.2502, 0.6079, 0.0392], ["O", "4e", 0.3217, 0.5925, 0.6427], ["O", "4e", 0.3259, 0.1702, 0.295], ["O", "4e", 0.3319, 0.2068, 0.0373]], "relaxed_in": "r²SCAN+U (U = 2.4 eV on Ni)", "starting_structure": "a measured one from the Crystallography Open Database"}, "values": {"curie_temperature_without_4f_moments_K": null, "mean_field_temperature_without_4f_moments_K": null, "curie_weiss_temperature_without_4f_moments_K": 0.57, "model_keeps_the_order": false, "magnon_bandwidth_meV": null, "mean_spins_with_what_they_induce_μB": {"Ni": 2.0}, "chief_couplings": [{"pair": "Ni–Ni", "distance_Å": 4.5, "neighbours": 2, "J_meV": 0.08}, {"pair": "Ni–Ni", "distance_Å": 5.9, "neighbours": 4, "J_meV": 0.0}, {"pair": "Ni–Ni", "distance_Å": 7.2, "neighbours": 2, "J_meV": 0.0}, {"pair": "Ni–Ni", "distance_Å": 7.36, "neighbours": 4, "J_meV": 0.0}, {"pair": "Ni–Ni", "distance_Å": 8.49, "neighbours": 2, "J_meV": 0.0}]}, "ground_state": {"method": "r²SCAN+U", "program": "our DFT code", "energy_above_hull_meV_per_atom": 0, "magnetic_order_without_4f_moments": "ferromagnetic", "kind_of_order_is_decided_in_this_method": false}, "notes_on_the_results": {"notes": ["They are fitted to E = −Σ J e·e over pairs of unit vectors, so a positive J favours parallel spins. There are 5 couplings, out to 8.5 Å, which take in those of longer bonds. The fit has no separate term for one bond within that reach. The fit misses the energies by 0.00 meV per spin, where those energies span 0.18 meV per spin. The 4f spins of Ho are left out, since those electrons are held in the core. So these results are for the other spins alone. In the real crystal the 4f spins couple to those, which can change the order, its temperature and its magnons, most where the other spins' own couplings are weak.", "All of one atom's couplings add up to: Ni +0.15 meV.", "Cooled in UppASD, the model ends in another collinear order, 0.02 meV per spin below this order. That gain is 19.3% of the cooled state's energy. In that state the Ni–Ni pairs at 5.90 Å that are parallel in this order have a mean cosine of −1.00, and the Ni–Ni pairs at 7.36 Å that are parallel in this order have a mean cosine of −1.00.", "In a classical Monte Carlo (UppASD) the cooled state orders at 0.28 K, against 0.70 K in mean field. Since that state isn't the collinear order that was calculated, neither of its temperatures is given as a value.", "The remaining notes are on the crystal's structure and ground state.", "The magnetic order is undecided, since the lowest states are too close to rank with confidence.", "The gap depends on the order: in r²SCAN+U and on the same k-points, another state, with opposed spins and no net moment, has a gap that is 0.09 eV wider."]}, "run_times": {"this_property": ["Our DFT code, r²SCAN+U single point, 13 runs (spin-polarised): from 14 s (34 atoms, 36 k-points) to 59 s (68 atoms, 24 k-points) on 16 vCPUs (AMD EPYC), summing to 6.5 min.", "UppASD, classical Heisenberg Monte Carlo temperature scan with the model's ground state (2 spins and 14 couplings per cell, supercells of some thousands of spins): 20 s on 16 vCPUs (Intel Xeon).", "Together these used 1.8 vCPU-hours."]}}